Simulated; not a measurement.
{"formula": "GeTa2O6", "space_group": "Cc", "property": "second-order optical susceptibility", "method": {"name": "r²SCAN perturbation theory to third order, for the electrons at low frequency with the ions held", "program": "The DFT code, with our own scripts for the figures over directions", "known_error": "In our tests on 17 crystals with gaps over 1.5 eV in r²SCAN, a main entry was typically 15% from the one measured with infrared light and at worst 3 times it, in NaNO₂, and small entries were far rougher."}, "notes": ["The response has local fields but no excitons, and keeps r²SCAN's own gap, which is about 2.7 eV on its k-mesh, though a mesh can miss the band edges.", "d is half of χ⁽²⁾, in Voigt's notation with x, y and z along a, b and c. Symmetry, and Kleinman's at low frequency, gives the entries that aren't listed, and all change sign in the inverted crystal.", "A powder's d is Kurtz and Perry's root mean square over orientations, which ignores phase matching. The largest d is a size, without its sign.", "The values leave out spin–orbit coupling.", "The remaining notes are on the crystal's structure and ground state.", "The gap in r²SCAN is typically 20 to 30% too narrow, by our tests."], "structure": {"cell": {"a": 16.9, "b": 4.856, "c": 5.547, "beta": 90.03}, "sites": [["Ge", "4a", 0, 0.1912, 0], ["Ta", "4a", 0.1637, 0.2474, 0.3718], ["Ta", "4a", 0.3268, 0.2544, 0.0341], ["O", "4a", 0.0618, 0.0775, 0.2991], ["O", "4a", 0.1348, 0.4578, 0.6354], ["O", "4a", 0.2103, 0.0627, 0.0495], ["O", "4a", 0.2738, 0.436, 0.3448], ["O", "4a", 0.3502, 0.044, 0.7607], ["O", "4a", 0.4235, 0.4244, 0.0804]], "relaxed_in": "r²SCAN", "starting_structure": "a guess, made by putting other elements into another crystal's structure, and relaxing or resizing it with learned potentials"}, "values": {"powder_d_pm_per_V": 3.65, "largest_d_with_pump_and_harmonic_polarised_alike_pm_per_V": 8.54, "light_polarised_for_that_d": "at θ = 42° from z and φ = 0° from x", "d_pm_per_V": {"d33": -3.58, "d13": -3.18, "d31": -2.76, "d11": -2.64, "d32": 1.09, "d12": -0.46}, "refractive_indices_for_light_polarised": {"at θ = 46° from z and φ = 180° from x": 2.244, "along b": 2.264, "at θ = 44° from z and φ = 0° from x": 2.374}, "miller_ratio_pm_per_V": 0.047}, "ground_state": {"method": "r²SCAN", "program": "dft", "energy_above_hull_meV_per_atom": 18, "magnetic_order": "none"}, "notes_on_the_results": {"notes": ["Miller's ratio is the powder's d over the cube of the mean linear susceptibility. The run bounds its own numerical error at 0.01 pm/V in an entry of d."]}, "run_times": {"this_property": ["r²SCAN DFPT Raman tensors and χ⁽²⁾ with their ground state (18 atoms, 36 k-points, further k-points of its own for the field's response): 3.0 min on 16 vCPUs (AMD EPYC)."]}}